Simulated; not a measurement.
{"formula": "Ba2Sr3As4", "space_group": "P2_1/c", "property": "point defect", "of": {"defect": "As vacancy", "site": ["As", "4e", 0.003, 0.1085, 0.6097]}, "method": {"name": "r²SCAN+rVV10 supercell at one k-point, searched from several starting structures in PBEsol, corrected for its size, and set against HSE06's band edges", "program": "VASP 6.6.1, with our DFT code for the band edges and the permittivity, and pydefect 0.10.1 for the correction", "known_error": "This sort of defect wasn't checked systematically, but donors' levels deeper than 0.1 eV were 0.4 eV from measured ones on average, and anion vacancies' 0.6 eV; formation energies were 0.5 eV off for Schottky and Frenkel pairs, nearly all in halides, and a like calculation of neutral oxygen vacancies was 0.8 eV off."}, "caution": "Some of these results are doubtful; see the notes after them.", "values": {"host_band_gap_eV": 1.29, "stable_charges": [1], "further_charges_may_be_stable": true, "transition_levels": [], "formation_energy_with_fermi_level_at_valence_band_top_eV": {"+1": -0.02}, "formation_energy_with_fermi_level_in_mid_gap_eV": 0.63, "growth_for_these_energies": {"favours_the_defect": "most", "chemical_potentials_from_elements_at_0_K_eV": {"As": -1.62}, "in_equilibrium_with": ["solid Ba₅As₄ (structure by analogy)", "solid Sr₃As₂ (structure by analogy)"]}, "opposite_growth": {"chemical_potentials_from_elements_at_0_K_eV": {"As": -0.64}, "in_equilibrium_with": ["solid Ba₃As₄ (structure by analogy)", "solid SrAs from the Materials Project"], "adds_to_formation_energy_eV": 0.98}}, "structure": {"cell": {"a": 8.911, "b": 8.352, "c": 8.284, "beta": 114.13}, "sites": [["Ba", "4e", 0.3058, 0.1785, 0.4529], ["Sr", "2a", 0, 0, 0], ["Sr", "4e", 0.2854, 0.6516, 0.288], ["As", "4e", 0.003, 0.1085, 0.6097], ["As", "4e", 0.3954, 0.5349, 0.6785]], "relaxed_in": "r²SCAN+rVV10", "starting_structure": "a guess, made by putting other elements into another crystal's structure, and relaxing or resizing it with learned potentials"}, "ground_state": {"method": "r²SCAN+rVV10", "program": "our DFT code", "energy_above_hull_meV_per_atom": 0, "magnetic_order": "none"}, "notes_on_the_results": {"notes": ["Charges from +3 to −3 were calculated, in a supercell of 54 atoms whose images lie 11.8 Å apart. There, at one k-point, VASP relaxed 15 defect structures with PBEsol, and then, with r²SCAN+rVV10, the best at each charge that the defect held. A relaxation stops, often at its first step in the second functional, once it is predicted to gain under 4 meV more in the first or 8 meV in the second, and that gain is counted. One that runs out of steps may have up to 50 meV left. The size correction (after Kumagai and Oba) uses a static permittivity of 18 to 21 by axis. Of two sites it is on the one that is lowest at a charge of +1, by 0.66 eV in PBEsol. Its other charges were started only there, and on another site its levels may differ.", "Aligned by the mean electrostatic potential, HSE06's valence-band top lies 0.22 eV below r²SCAN+rVV10's, and its conduction-band bottom 0.16 eV above r²SCAN+rVV10's, whose gap is 0.91 eV with the supercell's settings. Unless it is said below, a deep level stays put while those edges move, so its depth changes by that edge's shift.", "At a charge of +1, its nearest As (at first 2.55 Å away) moves about 0.1 Å inwards. At a charge of −1, its nearest As (at first 2.55 Å away) moves about 0.15 Å inwards. At a charge of −2, with one unpaired electron and 57% of the atoms' spin on one Ba, one As and three Sr, its nearest As (at first 2.55 Å away) moves about 0.1 Å outwards.", "At a charge of −3 it or the atoms near it can rearrange, but the best such structure that was found misses being stable by 0.17 eV where it comes nearest: its nearest As (at first 2.55 Å away) moves about 0.2 Å outwards.", "The following capture's numbers are only for information, and aren't settled, since the energy of one of its two charges isn't. At a charge of −2 the defect can capture a hole from the valence-band top, which frees 1.09 eV. The atoms then move, by 3.7 amu^½ Å in mass-weighted distance, and give 0.31 eV to phonons, so the emission peaks at 0.78 eV. Of that relaxation, 0.11 eV is the correction for the cell's size, mostly for the ions' polarisation beyond it. The motion and its forces are only those within the cell. By the forces that set off that motion, the phonons' mean energy is 14 meV, and so the Huang–Rhys factor is 22. That makes the band 0.16 eV wide at half its height in the cold, and 0.30 eV at 300 K. The two states' parabolas cross 0.48 eV up, which is the classical barrier to capture without light. Any error in HSE06's gap passes into these energies.", "These further numbers aren't settled. A state at a charge of 0 isn't counted, since a carrier might trap itself more deeply. If it is counted, then by r²SCAN+rVV10's own states, at +1, 0, −1, −2 and −3, the metastable (+1/0) lies 0.47 eV below the conduction-band bottom.", "At a charge of −1, but for the move of the conduction-band bottom to HSE06's, electrons are bound hardly more deeply than in the perfect crystal, if at all, and may lie on the host. So that charge isn't counted. Whether a charge more negative than +1 is stable isn't known, since that turns on an energy that this method can't give.", "These numbers aren't settled, and are only for information. With the Fermi level at the valence-band top, the formation energy came out at 1.51 eV at a charge of −1, 2.60 eV at −2 and 4.05 eV at −3. Counted from the valence-band top, the runs put the level (+1/−1) at 0.76 eV and the level (−1/−2) at 1.09 eV.", "With the Fermi level less than 0.02 eV above the valence-band top its energy is below zero, so it would form until it had pushed the Fermi level back.", "The remaining notes are on the crystal's structure and ground state.", "At its size, the gap in r²SCAN+rVV10 is typically 20 to 40% too narrow, by our tests, and can be under half the real one."]}, "run_times": {"this_property": ["Our DFT code, r²SCAN single point (18 atoms, 16 k-points): 13 s on 4 vCPUs (Intel Xeon).", "Our DFT code, r²SCAN single point (18 atoms, 72 k-points): 20 s on 16 vCPUs (Intel Xeon).", "Our DFT code, r²SCAN single point with band energies, 4 runs (18 atoms, 16 k-points): from 10 s (bands at 20 k-points) to 20 s (bands at 55 k-points) on 16 vCPUs (Intel Xeon), summing to 61 s.", "Our DFT code, r²SCAN single point with band energies, 3 runs (18 atoms): from 24 s (16 k-points, bands at 5 k-points) to 43 s (36 k-points, bands at 4 k-points) on 4 vCPUs (Intel Xeon), summing to 92 s.", "Our DFT code, HSE06 single point with band energies (18 atoms, 36 k-points, bands at 7 k-points): 10 min on 32 vCPUs (Intel Xeon).", "Our DFT code, r²SCAN DFPT Γ-point phonons, permittivity and Born charges with their ground state (18 atoms, 40 k-points, 192-point k-mesh for the field's response in a reduced basis): 27 min on 16 vCPUs (Intel Xeon).", "pydefect, finite-size charge corrections, 18 runs: 2 to 3 s each on 4 vCPUs (AMD EPYC), summing to 37 s.", "Its runs, timed or not, include those on the perfect crystal, and any on an element, but not those behind its hull of competing phases."]}}